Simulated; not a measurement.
{"formula": "Cu2Sn", "space_group": "P4/nmm", "property": "Bader charges", "method": {"name": "r²SCAN, with Bader's analysis of the density", "program": "our DFT code", "known_error": "In our tests on over 100 crystals, our DFT code's and VASP's mean charges of an element differed by 0.01 e in the median, and by about 0.3 e at most, in perchlorates, where our DFT code's match a calculation with all the electrons."}, "notes": ["Sites are numbered by element in the order of the structure's list, and are given only where an element's atoms differ by 0.05 e or more.", "A Bader charge is not an oxidation state: in a salt it's usually smaller, and in an alloy it also counts how the atoms share the space.", "Our own script averages the atoms' charges, and gives any maximum of the density on a bond between two like atoms of a non-metal or metalloid to those atoms.", "Electrons between the atoms, as in an electride, count as an atom's unless the density has a maximum there.", "The values leave out spin–orbit coupling.", "The remaining notes are on the crystal's structure and ground state.", "r²SCAN puts grey tin, the reference for Sn, about 0.1 eV per atom too far below white tin, the metal (against the real difference in Mehl et al., arXiv:2010.07168). So a metal's formation energy can be about 0.1 eV too high for each Sn atom, as our fit to measured intermetallics also finds, with a wide scatter. That changes its energy above the hull only where elemental Sn is a competing phase."], "structure": {"origin_choice": 2, "cell": {"a": 3.9, "c": 6.191}, "sites": [["Cu", "2a", 0.75, 0.25, 0], ["Cu", "2c", 0.25, 0.25, 0.2618], ["Sn", "2c", 0.25, 0.25, 0.6889]], "relaxed_in": "r²SCAN", "starting_structure": "a calculated one from the Alexandria database"}, "values": {"mean_charges_e": {"Cu": -0.15, "Sn": 0.29}, "charges_of_unlike_sites_e": {"Cu1": -0.11, "Cu2": -0.19}, "mean_basin_volumes_Å3": {"Cu": 13.2, "Sn": 20.6}}, "ground_state": {"method": "r²SCAN", "program": "our DFT code", "energy_above_hull_meV_per_atom": 39, "magnetic_order": "none"}, "run_times": {"this_property": ["Our DFT code, r²SCAN single point with Bader charges (6 atoms, 968 k-points): 18 s on 4 vCPUs (AMD EPYC)."]}}